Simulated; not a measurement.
{"formula": "In2O3", "space_group": "Pnma", "property": "point defect", "of": {"defect": "O vacancy", "site_is_one_of": [["O", "4c", 0.0181, 0.25, 0.4078], ["O", "4c", 0.1505, 0.25, 0.7766], ["O", "4c", 0.3802, 0.25, 0.5669]]}, "method": {"name": "r²SCAN supercell at one k-point, searched from several starting structures in PBEsol, corrected for its size, and set against HSE06's band edges", "program": "VASP 6.6.1, with our DFT code for the band edges and the permittivity, and pydefect 0.10.1 for the correction", "known_error": "Seven anion vacancies' levels were 0.6 eV from measured ones on average; formation energies were 0.5 eV off for Schottky and Frenkel pairs, nearly all in halides, and a like calculation of neutral oxygen vacancies was 0.8 eV off."}, "notes": ["Charges from +2 to 0 were calculated, in a supercell of 120 atoms whose images lie 11.1 Å apart. There, at one mean-value k-point, away from Γ, VASP relaxed five defect structures with PBEsol, and then, with r²SCAN, the best at each charge that the defect held. A relaxation stops, often at its first step in the second functional, once it is predicted to gain under 4 meV more in the first or 8 meV in the second, and that gain is counted. One that runs out of steps may have up to 50 meV left. The size correction (after Kumagai and Oba) uses a static permittivity of 26 to 46 by axis.", "The remaining notes are on the crystal's structure and ground state.", "The gap of an oxide of Zn, Cd, In or tetravalent Sn in r²SCAN is often half the real one."], "caution": "Some of these results are doubtful; see the notes after them.", "structure": {"cell": {"a": 5.733, "b": 3.162, "c": 13.083}, "sites": [["In", "4c", 0.2022, 0.25, 0.1863], ["In", "4c", 0.2607, 0.25, 0.9465], ["O", "4c", 0.0181, 0.25, 0.4078], ["O", "4c", 0.1505, 0.25, 0.7766], ["O", "4c", 0.3802, 0.25, 0.5669]], "relaxed_in": "r²SCAN", "starting_structure": "a calculated one from the Open Quantum Materials Database"}, "values": {"stable_charges": null, "transition_levels": null, "formation_energy_with_fermi_level_at_valence_band_top_eV": null, "formation_energy_with_fermi_level_in_mid_gap_eV": null}, "ground_state": {"method": "r²SCAN", "program": "our DFT code", "energy_above_hull_meV_per_atom": 223, "magnetic_order": "none"}, "notes_on_the_results": {"notes": ["The band edges are HSE06's, by our DFT code, 1.7 eV apart. Aligned by the mean electrostatic potential, HSE06's valence-band top lies 0.71 eV below r²SCAN's, and its conduction-band bottom 0.07 eV above r²SCAN's, whose gap is 0.90 eV with the supercell's settings. Unless it is said below, a deep level stays put while those edges move, so its depth changes by that edge's shift.", "The defect's levels aren't settled, since at a charge of +2 and 0 the whole cell rearranged. Started from the same rearrangement, the perfect supercell falls by 6.20 eV in PBEsol, so at the search's rough settings the crystal itself isn't stable.", "These further numbers aren't settled. A state at a charge of +2 isn't counted, since the whole cell rearranged. r²SCAN has only that state, and so no level. The formation energy in mid-gap is then −11.69 eV, under the conditions of growth that favour the defect most.", "The remaining notes are on the crystal's structure and ground state.", "The crystal lies 223 meV per atom above another structure of this formula, a measured one (COD 2310009) in space group Ia-3."]}, "run_times": {"this_property": ["Our DFT code, r²SCAN single point (20 atoms, 40 k-points): 22 s on 4 vCPUs (Intel Xeon).", "Our DFT code, HSE06 single point with band energies (20 atoms, 72 k-points, bands at 2 k-points): 2.8 min on 16 vCPUs (AMD EPYC).", "Our DFT code, r²SCAN single point with band energies (20 atoms, 135 k-points, bands at 4 k-points): 21 s on 4 vCPUs (Intel Xeon 6975P-C).", "Our DFT code, r²SCAN DFPT Γ-point phonons, permittivity and Born charges with their ground state (20 atoms, 100 k-points, 448-point k-mesh for the density and further k-points of its own for the field's response): 4.6 min on 16 vCPUs (AMD EPYC).", "pydefect, finite-size charge corrections, 4 runs: 3 s each on 4 vCPUs (AMD EPYC), summing to 12 s.", "Its runs, timed or not, include those on the perfect crystal, and any on an element, but not those behind its hull of competing phases."]}}